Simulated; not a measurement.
{"film": "amorphous InGaZnO₄", "defect": "an oxygen vacancy", "method": "Plane-wave PAW DFT in VASP 6.6.1, with the potentials In_d, Ga_d_GW, Zn, O and H, at 450 eV, in a periodic amorphous cell of about 72 metal atoms, made self-consistent at the one k-point (¼, ¼, ¼). Each run begins with a rough one in PBEsol, which in a charged cell gives a BRMIX warning, as it starts from neutral atoms. Every run is a single point at a structure that r²SCAN relaxed in our DFT code, in a cell that a learned potential had quenched. A defect's structure is a minimum from a search about one site. It needn't be the lowest there, nor its charge the stable one. The cell has one defect for about 100 O, and a uniform background cancels any charge. Its O are matched to the perfect film's by the least movement, which also names any vacant site, and a distance from the defect is from the nearest of that site and its H. r²SCAN and LAK are meta-GGAs, and HSE06 is a screened hybrid. A quadrupole coupling, as NMR sees it, is C_Q = eQV_zz/h, where V_zz is the largest principal value in size of the electric field gradient at the nucleus, with the atoms at rest and no spin. η is that tensor's asymmetry, from 0 to 1, and near 1 the sign of C_Q means little. Q is 2.85783 for ²H, −25.58 for ¹⁷O, 772 for ¹¹⁵In, 107 for ⁷¹Ga and 122 for ⁶⁷Zn, in mb (Pyykkö, Mol. Phys. 116, 1328, 2018), the last good to 8%. The cores are frozen, so their polarisation is left out. The atoms described are any H, any hydroxyl's O, the nearest metal to any H on metal and, where electrons are trapped, the nearby metal or pair of metals whose spheres gain most s electrons in r²SCAN. Beside an H, those must also match the metals that hold the electrons in our DFT code. If that leaves no O or no metal, the most changed one is added, which is that within 4 Å whose 1s level the defect moves most, up or down. In, Ga and Zn count as bonded to O within 2.65, 2.35 and 2.5 Å, and to H within 2.45, 2.2 and 2.25, and H to O within 1.3.", "film's_making": "The film is modelled by 8 cubic, periodic and stoichiometric cells of 168 atoms, with no surface and no hydrogen of their own. A learned potential cooled each from a melt, at 10 K/ps from 1,900 to 700 K, at no pressure. r²SCAN relaxed the cells to zero pressure, though a cube keeps a shear stress of about 1 GPa, and aged them: it put a vacancy (neutral, and +2) or a proton at each O, or a hydride beside each metal atom, relaxed, undid that and relaxed again, and kept any form that was over 0.04 eV lower with no O–O or metal–metal bond. A wider search can still find lower ones. A sputtered or ALD film isn't made so, and its structure may differ.", "known_errors": "Against PySCF's r²SCAN with all electrons in 11 small molecules, the gradients at In, Ga and Zn were on average 10 to 12% too small with the usual potentials, and 2 to 4% with semicore ones, which free the next s and p shells. With either they were about 4% too small at O, and 3% too large at H. In four cells of amorphous InGaZnO₄, semicore potentials raised In's by 10%, Ga's by 9% and Zn's by 4%. No value here is corrected for that. In five defects' cells with the usual potentials, a cutoff of 600 eV or four k-points moved an element's in r²SCAN by under 1% on average. No larger cell was tried, and no second code has repeated a film.", "lab_check": "Against seven measured couplings of Zn, Ga and O in crystalline oxides and hydroxides, r²SCAN's median miss was 20%, which misses our bar of 15%, LAK's 20% and HSE06's 18%. r²SCAN's were 20 to 26% too small at three Ga, 43% at the one Zn, and up to 17% too large at three O. With semicore potentials, which we tried afterwards, its median miss was 18%. We found none at In or H, or in a film.", "series": "Quadrupole couplings: oxygen vacancies in amorphous InGaZnO₄", "cell": {"name": "cell 4, site 122", "atoms_with_no_defect": "In24 Ga24 Zn24 O96", "side_Å": 12.96, "film's_density_g/cm³": 5.84}, "charge": "+2", "metals_about_the_vacant_site_in_the_perfect_film": "In2Zn", "atoms_within_4_Å_of_the_defect_or_described_below,_by_their_numbers_in_this_cell,_xyz_in_Å": "the vacant site: 0.00 0.00 0.00; O 121: 0.07 1.80 0.71; Zn 54: -1.48 1.24 -0.47; In 0: 1.75 0.99 -0.56; O 160: 1.93 -0.34 1.06; In 15: 0.19 -1.16 2.01; O 84: -1.97 -0.30 -1.57; Zn 61: -0.29 -0.83 -2.52; O 82: -1.78 -1.50 1.38; O 132: 1.08 0.53 -2.48; Zn 53: -2.50 -1.81 -0.51; O 90: -0.18 -2.63 -1.85; O 112: 2.32 -2.27 -0.76; O 148: -3.01 1.17 0.96; Zn 59: 0.21 1.86 2.83; O 119: -0.79 0.25 3.33; O 89: -1.41 2.78 -1.59; O 140: 0.31 -3.29 1.23; Ga 36: 0.88 -3.40 -0.53; Ga 24: 0.49 3.61 0.28; O 76: 1.53 3.14 -1.17; Ga 40: 3.39 -1.65 0.74; In 20: -3.10 -0.33 2.47", "about_this_form": ["A wider search in r²SCAN has since found a lower form at this site and charge."], "nuclei": [{"nucleus": "¹⁷O of atom 132", "is": "the most changed O within 4 Å", "neighbours_(and_how_many_O_each_metal_has)": "Ga at 1.87 Å (4 O), Zn at 1.93 Å (4 O), In at 2.08 Å (5 O)", "from_the_defect_Å": 2.76, "in_the_perfect_film": "Ga at 1.82 Å (4 O), Zn at 1.93 Å (4 O), In at 2.11 Å (5 O)", "moved_from_there_Å": 0.19, "in_the_perfect_film_in_r²SCAN": {"C_Q_MHz": 5.63, "η": 0.61}, "C_Q_MHz": {"r²SCAN": 6.45, "LAK": 6.06, "HSE06": 6.64}, "η": {"r²SCAN": 0.52, "LAK": 0.54, "HSE06": 0.51}}, {"nucleus": "⁶⁷Zn of atom 59", "is": "the most changed metal within 4 Å", "neighbours": "O at 1.93, 1.93, 1.96 and 2.12 Å; nearest metal Zn at 2.94 Å", "from_the_defect_Å": 3.39, "in_the_perfect_film": "O at 1.87, 1.90 and 1.91 Å; nearest metal Zn at 2.94 Å", "moved_from_there_Å": 0.15, "in_the_perfect_film_in_r²SCAN": {"C_Q_MHz": 53.4, "η": 0.22}, "C_Q_MHz": {"r²SCAN": 19.5, "LAK": 19.7, "HSE06": 19.9}, "η": {"r²SCAN": 0.9, "LAK": 0.91, "HSE06": 0.95}}], "other_atoms_within_4_Å": {"columns": "the atom (and its neighbours), its distance from the defect in Å, C_Q in MHz in the perfect film in r²SCAN, the same here in r²SCAN, LAK and HSE06, and η here in r²SCAN", "rows": ["O 121 (InGaZn2, was GaZn2) 1.94 4.12 -2.23 -2.20 -2.26 0.28", "Zn 54 (4 O) 1.99 -22.9 25.3 25.6 25.6 0.43", "In 0 (5 O) 2.08 387 180 178 190 0.98", "O 160 (In2Ga, was In3Ga) 2.23 1.76 4.03 3.74 4.26 0.20", "In 15 (5 O, was 6 O) 2.33 -261 -260 -259 -275 0.42", "O 84 (GaZn3) 2.54 -1.62 -1.91 -1.87 -1.93 0.70", "Zn 61 (4 O) 2.67 23.4 21.3 21.7 21.6 0.63", "O 82 (In2Zn2) 2.70 1.70 -2.69 -2.62 -2.86 0.43", "Zn 53 (4 O) 3.13 -30.4 -35.5 -35.8 -37.3 0.29", "O 90 (GaZn2) 3.22 5.15 4.99 4.68 5.14 0.54", "O 112 (Ga3) 3.33 3.57 4.58 4.28 4.74 0.40", "O 148 (In2Zn2) 3.37 3.34 3.29 3.08 3.43 0.51", "O 119 (In2GaZn) 3.43 -2.89 -3.41 -3.29 -3.55 0.11", "O 89 (InZn2) 3.50 4.80 4.31 3.94 4.57 0.26", "O 140 (In2GaZn) 3.52 -2.86 -2.77 -2.68 -2.84 0.26", "Ga 36 (4 O) 3.55 -14.7 10.1 10.1 10.5 0.55", "Ga 24 (4 O) 3.65 15.5 -16.9 -17.0 -17.6 0.54", "O 76 (InGaZn2) 3.68 -2.79 2.30 2.09 2.39 0.99", "Ga 40 (5 O) 3.84 -14.9 18.6 18.7 19.1 0.92", "In 20 (5 O) 3.98 292 334 329 352 0.30"]}, "run_times": ["r²SCAN ground state, with core levels and field gradients, in VASP, 2 runs (167 to 168 atoms): 789 to 1,881 s each on 16 vCPUs (Intel Xeon).", "LAK ground state, with core levels and field gradients, in VASP (167 atoms): 971 s on 16 vCPUs (Intel Xeon).", "HSE06 ground state, with core levels and field gradients, in VASP (167 atoms): 2,967 s on 16 vCPUs (AMD EPYC)."]}